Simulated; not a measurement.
{"formula": "CsGdFeO3", "space_group": "P2_1/m", "property": "relaxed structure and formation energy", "method": {"name": "r²SCAN+U (U = 2.5 eV on Fe)", "program": "dft", "known_error": "On oxides and halides with a U in our tests, it missed measured formation enthalpies by 0.03 eV per atom and volumes by 1% on average. Its competing phases and elements may have used any of our builds. Put on one zero, their energies agreed within 0.13 meV per atom in nine of ten, but about one magnetic run in fifty ended in another state."}, "notes": ["DFT took every step of the relaxation. No distortion of lower symmetry was looked for, except any that an order of spins or orbitals brings, so the crystal may be unstable against one.", "The hull is built from a list of measured and predicted phases of these elements, in the same method. Most of those were relaxed by a learned potential and then loosely by DFT, which in a few left the potential's cell as it was.", "The energies of the metals with a U, and of O₂, F₂ and Cl₂, each have a shift that is fitted to measured formation enthalpies.", "A label such as O1 counts that element's sites, in the structure's order.", "The formation energy is relative to bcc Cs, ferromagnetic hcp Gd, Fe's fitted energy and O₂'s fitted energy.", "Our list of phases has no other structure of this formula, so none was compared.", "Its gap is called direct or indirect in the zone of the magnetic cell, which is twice as large as the crystal's primitive cell and folds its bands.", "In our tests on oxides, the gap in r²SCAN with a U missed measured ones by 0.5 eV on average, and was about as often too wide as too narrow.", "r²SCAN+U can choose the wrong magnetic order, or give one to a crystal that really has none.", "With a U, an order of the d orbitals can distort a crystal far more than it really does."], "caution": "Some of these results are doubtful; see the notes after them.", "structure": {"cell": {"a": 3.614, "b": 9.332, "c": 6.95, "beta": 104.91}, "sites": [["Cs", "2e", 0.2598, 0.25, 0.5253], ["Gd", "2a", 0, 0, 0], ["Fe", "2e", 0.5353, 0.25, 0.0627], ["O", "2e", 0.949, 0.25, 0.9158], ["O", "4f", 0.4036, 0.5643, 0.7996]], "relaxed_in": "r²SCAN+U (U = 2.5 eV on Fe)", "before_relaxation": {"source": "a calculated one from the Open Quantum Materials Database", "space_group": "Cmcm", "cell": {"a": 3.606, "b": 13.281, "c": 9.224}, "sites": [["Cs", "4c", 0, 0.2632, 0.25], ["Gd", "4a", 0, 0, 0], ["Fe", "4c", 0, 0.5323, 0.25], ["O", "4c", 0, 0.9561, 0.25], ["O", "8f", 0, 0.3972, 0.5616]]}}, "values": {"formation_energy_eV_per_atom": -2.329, "energy_above_hull_meV_per_atom": 163, "band_gap_eV": 2.06, "gap_is_direct": true, "least_direct_gap_eV": 2.06, "density_g_per_cm3": 5.78, "volume_Å3_per_atom": 18.88, "magnetic_order": "antiferromagnetic", "kind_of_order_is_decided_in_this_method": false, "net_moment_μB_per_formula_unit": 0.0, "dimensions_of_bonding": 3, "is_polar": false, "nearest_neighbours_Å": {"Fe–O": 1.96, "Gd–O": 2.32, "Cs–O": 3.18}, "neighbours": {"Cs": "8 O at 3.18 to 3.46 Å [1 more O at 4.09 Å]", "Gd": "6 O (2 at 2.32, 2 at 2.34 and 2 at 2.40 Å) [GdO₆ octahedron, angles 78 to 102°]", "Fe": "4 O (2 at 1.96, 1 at 2.02 and 1 at 2.10 Å) [FeO₄ tetrahedron, angles 102 to 124°]", "O1": "2 Fe at 2.02 and 2.10 Å (123° apart), 2 Gd at 2.40 Å and 2 Cs at 3.18 and 3.19 Å", "O2": "1 Fe at 1.96 Å, 2 Gd at 2.32 and 2.34 Å and 3 Cs (1 at 3.32, 1 at 3.33 and 1 at 3.46 Å)"}, "shortest_distances_of_other_pairs_Å": {"Gd–Fe": 2.97, "Cs–Fe": 3.59, "Cs–Cs": 3.61, "Gd–Gd": 3.61, "Fe–Fe": 3.61}, "lowest_mixture_of_other_formulas": [{"formula": "Cs2Fe2O3", "space_group": "Pnma", "share_of_atoms": 0.583, "formation_energy_eV_per_atom": -1.55, "structure_is_by_analogy": true}, {"formula": "Gd2O3", "space_group": "Ia-3", "share_of_atoms": 0.417, "formation_energy_eV_per_atom": -3.81, "structure_is_from": "the Materials Project"}], "energy_above_that_mixture_meV_per_atom": 163, "lower_form_from_a_second_start": {"space_group": "Cmcm", "cell": {"a": 3.648, "b": 13.485, "c": 9.283}, "sites": [["Cs", "4c", 0, 0.2896, 0.25], ["Gd", "4a", 0, 0, 0], ["Fe", "4c", 0, 0.571, 0.25], ["O", "4c", 0, 0.9861, 0.25], ["O", "8f", 0, 0.3969, 0.5496]]}}, "notes_on_the_results": {"notes": ["A second start reached a lower form with another magnetic state, so the kind of order isn't decided.", "The crystal's structure is within 0.1 Å of space group Cmcm.", "The crystal's relaxation began in space group Cmcm with 12 atoms in the primitive cell, and didn't keep that symmetry.", "Through its 6 O, Gd shares edges with 2 Gd and 4 Fe, and corners with 2 Gd (Gd–O–Gd 153°). Through its 4 O, Fe shares edges with 4 Gd, and corners with 2 Fe (Fe–O–Fe 123°). That count leaves out Cs.", "Started from a learned potential's guess instead, DFT relaxes the crystal into another form, with space group Cmcm and 19.03 Å³ per atom, which is 55 meV per atom lower, and which the energy above the hull doesn't count. That form is ferrimagnetic, with moments of up to 6.85 μB within atomic spheres.", "Neighbours in that form: Cs has 8 O (2 at 3.13, 2 at 3.22 and 4 at 3.62 Å) and 2 Fe at 3.47 Å [1 more O at 4.09 Å]. Gd has 6 O (2 at 2.33 and 4 at 2.34 Å) [GdO₆ octahedron, angles 78 to 102°]. Fe has 4 O (2 at 1.91 and 2 at 2.15 Å, the nearest two 154° apart) [FeO₄, with angles of 97, 116 and 154°]. O1 has 2 Fe at 2.15 Å, 2 Gd at 2.33 Å and 2 Cs at 3.22 Å. O2 has 1 Fe at 1.91 Å, 2 Gd at 2.34 Å and 3 Cs (1 at 3.13 and 2 at 3.62 Å). The shortest Gd–Fe distance is 3.10 Å, Cs–Cs 3.65 Å, Gd–Gd 3.65 Å and Fe–Fe 3.65 Å.", "The other values and the later notes are of the crystal, and not of that form.", "In rougher runs, whose k-points may differ, another magnetic order lies only 2.8 meV per Gd or Fe atom above the one that is given, and has a gap in r²SCAN+U that is about 0.9 eV narrower.", "Occupations of the d shells' natural orbitals, out of 1 for each spin, with U = 2.5 eV on Fe: Fe, majority 0.99 × 2, 0.98 × 3 and minority 0.95, 0.12 × 2, 0.09, 0.07.", "The electrons with a U may settle in several states, and this is the lowest that a search found in this cell. The orbitals with a U have less symmetry than the starting structure, and the atoms were free to follow."]}, "run_times": {"relaxation_and_ground_state": ["The learned potential PET-OMat, first guess at the structure, which DFT may not use (12 atoms): 9 s on 4 vCPUs (Intel Xeon).", "r²SCAN+U single point (12 atoms, 40 k-points, spin-polarised): 79 s on 4 vCPUs (Intel Xeon).", "r²SCAN+U search for the lowest filling of the orbitals, 5 runs (spin-polarised, light settings): from 29 s to 78 s (both of those: 12 atoms, 12 k-points) on 4 vCPUs (Intel Xeon), summing to 4.8 min.", "r²SCAN+U single point, 33 runs (spin-polarised): from 18 s (12 atoms, 40 k-points) to 65 s (12 atoms, 160 k-points) on 4 vCPUs (Intel Xeon), summing to 20 min.", "r²SCAN+U single point, 8 runs (24 atoms, spin-polarised): from 11 s (30 k-points, light settings) to 40 s (90 k-points) on 16 vCPUs, summing to 2.5 min.", "r²SCAN+U relaxation, 7 runs (spin-polarised): from 14 s (12 atoms, 40 k-points, 6 steps) to 30 s (12 atoms, 160 k-points, 5 steps) on 16 vCPUs, summing to 2.3 min.", "r²SCAN+U single point with band energies, 2 runs (24 atoms, 90 k-points, spin-polarised): 32 s (bands at 78 k-points) and 42 s (bands at 5 k-points) on 16 vCPUs.", "Together these used 3.4 vCPU-hours."]}}